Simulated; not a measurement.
{"formula": "MgZrZn6", "space_group": "Amm2", "property": "plasma frequency and Fermi velocity", "method": {"name": "r²SCAN", "program": "The DFT code and BoltzTraP2 26.3.1", "known_error": "In our tests on 28 metals, its plasma frequencies missed the measured ones by 13% in the median and were mostly too high, most of all in the magnets Fe and FeSn, at 1.7 and 2.6 times the measured."}, "notes": ["BoltzTraP2 interpolated the bands from 698 irreducible k-points. The sums over the Fermi surface are at 300 K, without spin–orbit coupling. The plasma frequency is Drude's, unscreened. All electrons are taken to have one mean free path λ, which isn't calculated. Correlations that make electrons heavier are left out."], "structure": {"cell": {"a": 4.257, "b": 6.428, "c": 9.339}, "sites": [["Mg", "2a", 0, 0, 0], ["Zr", "2b", 0.5, 0, 0.2546], ["Zn", "2a", 0, 0, 0.4492], ["Zn", "2b", 0.5, 0, 0.8038], ["Zn", "4d", 0, 0.2057, 0.7242], ["Zn", "4e", 0.5, 0.2051, 0.5321]], "relaxed_in": "r²SCAN", "starting_structure": "a calculated one from the Alexandria database"}, "values": {"plasma_frequency_eV": 4.63, "rms_fermi_velocity_1e5_m_per_s": 6.37, "resistivity_times_mean_free_path_1e-16_ohm_m2": 15.6, "lowest_plasma_frequency_eV": 4.31, "highest_plasma_frequency_eV": 5.2, "resistivity_times_mean_free_path_along_best_axis_1e-16_ohm_m2": 12.0, "resistivity_times_mean_free_path_along_worst_axis_1e-16_ohm_m2": 18.9}, "ground_state": {"method": "r²SCAN", "program": "dft", "energy_above_hull_meV_per_atom": 57, "magnetic_order": "none"}, "notes_on_the_results": {"notes": ["The plasma frequency is 5.20 eV along a, 4.33 along b and 4.31 along c, with a root mean square of 4.63. On their own k-mesh, these sums have 0.32 states per eV and atom at the Fermi level.", "The resistivity times λ is 12.0 × 10⁻¹⁶ Ω m² along a, 17.7 along c and 18.9 along b, with a harmonic mean of 15.6."]}, "run_times": {"this_property": ["r²SCAN single point with band energies (8 atoms, 336 k-points, bands at 105 k-points): 28 s on 4 vCPUs (AMD EPYC).", "r²SCAN single point with band energies, 4 runs (8 atoms, 336 k-points): from 8 s (bands at 275 k-points) to 16 s (bands at 698 k-points) on 16 vCPUs (AMD EPYC), summing to 44 s.", "BoltzTraP2, band interpolation and Boltzmann transport, 3 runs (8 atoms, 4 bands): from 5 s (105 irreducible k-points) to 7 s (698 irreducible k-points) on 4 vCPUs (AMD EPYC), summing to 18 s.", "Together these used 15 vCPU-minutes."]}}